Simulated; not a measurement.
{"material": "amorphous Ga₇₅Zn₂₅ oxide", "family": "amorphous oxide semiconductors", "design": {"base": "Ga", "second": "Zn", "second_percent": 25, "third": null, "third_percent": 0, "fourth": null, "fourth_percent": 0}, "nominal_atomic_percent": {"Ga": 31.58, "O": 57.89, "Zn": 10.53}, "method": "The learned potential PET-MAD-S 1.6 cooled 6 melts of about 101 atoms (starting temperature 2900 to 3200 K) at 64 to 71 K/ps, with its pressure corrected to DFT's, to 45% of their starting temperature, and then to 300 K in a few ps. r²SCAN+rVV10 then relaxed each glass's atoms and volume at 0 K. Springs kept the hot anions from pairing. So fast a quench leaves more disorder than a real glass has, and the composition may really crystallise or unmix. VASP then calculated the cells in r²SCAN+rVV10 at one k-point, without spin. A cell counts as relaxed if no force is over 0.15 eV/Å. A learned potential proposes how the ions follow a strain or a field, and directions in which it slides are pinned. That can leave one cell's modulus a fifth too high. The moduli are Voigt's averages, an upper bound. Neighbours are counted within 1.32 times the cation's usual distance to its three nearest anions, and their means are over the cations. The mean bond length averages each kind of bond's median. The formation energy is from the elements' crystals and molecules, whose runs had their own cutoff and k-meshes, with no correction. The electrons' responses are plain r²SCAN's. The spectrum is of independent electrons on a finer mesh, with the empty bands raised by HSE06's shift. Tauc's line is fitted where α is 30,000 to 200,000 per cm, and no gap is given where it ends well below the cells' lowest transitions. The index is at 633 nm, from ε∞ in a finite field, with that spectrum's dispersion.", "check_against_measurements": {"summary": "Against measurements on dense films and bulk glasses of oxides and oxynitrides, this method's mean error, and its root-mean-square error in a change, were: density 1% low and 5% (45 cases); Young's modulus 18% low and 21% (29 cases); index 1% high and 3% (34 cases); dielectric constant κ 3% low and 37% (76 cases); Tauc gap 13% low and 23% (31 cases, and 1 with no value). Over amorphous materials of all sorts, they were 1% high and 2% for 50 bond lengths, and 1% high and 13% for 53 coordination numbers. No formation energy or thermal conductivity was compared.", "properties": {"density": {"bar": "met", "least_change_taken_as_resolved": "12%"}, "Young's modulus": {"bar": "missed, with an error in a change of 21% (23% among films), against a bar of 11% and 64% for predicting no change", "least_change_taken_as_resolved": "26%"}, "refractive index": {"bar": "missed, with an error in a change of 4.1% among films, against a bar of 3.5% and 19% for predicting no change", "least_change_taken_as_resolved": "7%"}, "dielectric constant κ": {"bar": "missed, with an error in a change of 37% (45% among films), against a bar of 15% and 90% for predicting no change", "least_change_taken_as_resolved": "57%"}, "mean bond length": {"bar": "missed, with an error in a change of 2.7% among films, against a bar of 2% and 22% for predicting no change", "least_change_taken_as_resolved": "4%"}, "mean coordination number": {"bar": "missed, with an error in a change of 13% (15% among films), against a bar of 10% and 69% for predicting no change", "least_change_taken_as_resolved": "17%"}}}, "density_g_per_cm3": {"mean": 5.183, "standard_error": 0.051, "cells": 6}, "youngs_modulus_gpa": {"mean": 104.019, "standard_error": 2.611, "cells": 6}, "refractive_index": {"mean": 1.907, "standard_error": 0.005, "cells": 4}, "static_dielectric_constant": {"mean": 11.534, "standard_error": 0.192, "cells": 4}, "mean_coordination": {"mean": 4.414, "standard_error": 0.04, "cells": 6}, "mean_bond_length_angstrom": {"mean": 1.907, "standard_error": 0.003, "cells": 6}, "formation_energy_ev_per_atom": {"mean": -1.908, "standard_error": 0.001, "cells": 6}, "reuss_lower_bound_on_youngs_modulus_gpa": 97.824, "neighbours": {"Ga": {"O": {"number": 4.401, "median_distance_angstrom": 1.877}}, "O": {"Ga": {"number": 2.401, "median_distance_angstrom": 1.877}, "Zn": {"number": 0.81, "median_distance_angstrom": 1.998}}, "Zn": {"O": {"number": 4.453, "median_distance_angstrom": 1.998}}}, "notes_on_the_results": {"remarks": ["HSE06's highest filled and lowest empty levels at Γ, which may be a defect's, lie 3.25, 3.32, 3.22, 3.31 eV apart in the cells. It puts the six levels on each side of the gap 1.28 eV further apart, on average, than r²SCAN does.", "No Tauc gap is given, since the fitted line ends below the cells' lowest transitions.", "The cells' own indices are 1.899, 1.897, 1.916, 1.916, and those cells' mean density is 5.252 g/cm³."]}, "run_times": ["melt and quench on the learned potential PET-MAD-S 1.6 (with VASP's single points, to correct its pressure), 6 runs (100 to 102 atoms): 2,151 to 4,289 s each on 16 vCPUs (AMD EPYC, Intel Xeon).", "r²SCAN+rVV10 relaxation in VASP, 6 runs (100 to 102 atoms): 548 to 3,195 s each on 16 vCPUs (AMD EPYC, Intel Xeon).", "r²SCAN response to a field in VASP, 4 runs (100 to 102 atoms): 1,800 to 3,352 s each on 16 vCPUs (AMD EPYC, Intel Xeon).", "r²SCAN+rVV10 force constants in VASP, 4 runs (100 to 102 atoms): 1,301 to 2,912 s each on 16 vCPUs (AMD EPYC).", "r²SCAN+rVV10 elastic constants in VASP, 6 runs (100 to 102 atoms): 1,934 to 4,534 s each on 16 vCPUs (AMD EPYC).", "HSE06 levels in VASP, 4 runs (100 to 102 atoms): 362 to 382 s each on 16 vCPUs (AMD EPYC, Intel Xeon).", "r²SCAN optical spectrum in VASP, 4 runs (100 to 102 atoms): 2,249 to 2,847 s each on 16 vCPUs (AMD EPYC, Intel Xeon)."]}